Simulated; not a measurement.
{"formula": "Bi2Ti4O11", "space_group": "C2/c", "property": "surface energy and band edges", "of": {"face": "(1 0 0)", "termination": "half a plane of BiO, with half a plane of O at 0.72 Å, half a plane of O at 1.29 Å, half a plane of BiO at 2.01 Å and Ti at 2.52 Å beneath it as cut"}, "method": {"name": "r²SCAN on a slab, with HSE06 for the band edges that are marked so", "program": "dft", "known_error": "In our tests on ten faces, ionisation energies were on average 0.4 eV off in HSE06 and 0.8 in r²SCAN, and up to 1.1 and 1.7 too low (MgO), and seven faces' affinities 0.3 and 0.4 eV off on average, and up to 0.9 and 1.2; the surface energy is untested."}, "notes": ["The band edges are the crystal's own, and leave out the face's states in the gap.", "The cut isn't flat, but goes round some atoms.", "The slab is bare and stoichiometric. A learned potential (PET-OMat) chose its cut and starting positions, from which r²SCAN relaxed it, with its middle held. A reconstruction may have been missed."], "values": {"surface_energy_J_per_m2": 0.72, "ionisation_energy_eV": 6.39, "electron_affinity_eV": 3.84, "ionisation_energy_hse06_eV": 7.0, "electron_affinity_hse06_eV": 3.4, "gap_at_face_eV": 2.45, "filled_surface_states_above_valence_top_eV": 0.1, "tensile_surface_stress_averaged_over_directions_N_per_m": 0.7, "outer_atoms_move_out_from_slab_middle_A": {"O": -0.04, "Bi": -0.19}}, "structure": {"cell": {"a": 14.673, "b": 3.805, "c": 15, "beta": 93.01}, "sites": [["Bi", "8f", 0.1788, 0.1717, 0.3197], ["Ti", "8f", 0.0522, 0.2508, 0.6403], ["Ti", "8f", 0.1464, 0.26, 0.0171], ["O", "4e", 0, 0.7718, 0.25], ["O", "8f", 0.054, 0.2496, 0.9254], ["O", "8f", 0.0786, 0.2519, 0.1285], ["O", "8f", 0.1376, 0.2469, 0.5345], ["O", "8f", 0.1839, 0.259, 0.7228], ["O", "8f", 0.2308, 0.2335, 0.9171]], "relaxed_in": "r²SCAN", "starting_structure": "a measured one from the Crystallography Open Database", "slab": {"atoms": 102, "thickness_A": 22.0, "surface_cell": {"a": 3.8, "b": 15.0, "gamma": 90.0}}}, "ground_state": {"method": "r²SCAN", "program": "dft", "energy_above_hull_meV_per_atom": 0, "magnetic_order": "none"}, "notes_on_the_results": {"notes": ["The cut breaks 10.5 Ti–O (2.00 to 2.24 Å) bonds per nm², besides 3.5 Bi–O (2.96 Å) contacts, for the two new faces together.", "The values leave out spin–orbit coupling, which takes the crystal's gap from 2.56 to 2.55 eV, and can move both band edges.", "The remaining notes are on the crystal's structure and ground state.", "Without spin–orbit coupling, a wide gap in r²SCAN of an oxide of Bi is typically within about 10% of the measured edge of absorption."]}, "run_times": {"this_property": ["The learned potential PET-OMat, first guess at the structure, which DFT may not use (34 atoms): 8 s on 4 vCPUs (Intel Xeon).", "The learned potential PET-OMat, screening and relaxations of candidate slabs, 4 runs: from 2.5 min (at most 128 atoms, 1 face) to 6.7 min (at most 128 atoms, 12 faces) on 16 vCPUs, summing to 16 min.", "r²SCAN relaxation in a fixed cell, 5 runs (cell with vacuum): from 58 s (102 atoms, 5 k-points, 8 steps) to 1.7 min (102 atoms, 10 k-points, 7 steps) on 16 vCPUs, summing to 6.7 min.", "r²SCAN single point, 10 runs: from 14 s (34 atoms, 42 k-points) to 62 s (102 atoms, 12 k-points, cell with vacuum) on 16 vCPUs (AMD EPYC), summing to 5.2 min.", "r²SCAN single point with band energies, 2 runs (102 atoms, 12 k-points, bands at 26 k-points, cell with vacuum): 1.9 to 2.1 min each on 16 vCPUs (AMD EPYC).", "r²SCAN single point with band energies, 2 runs (34 atoms, bands at 1 k-point): 16 s (20 k-points) and 18 s (24 k-points) on 4 vCPUs (AMD EPYC).", "HSE06 single point with band energies (34 atoms, 24 k-points, bands at 3 k-points): 62 s on 16 vCPUs (AMD EPYC).", "HSE06 single point, 2 runs (68 atoms, 4 k-points, cell with vacuum): 64 to 84 min each on 16 vCPUs (AMD EPYC).", "Together these used 48 vCPU-hours.", "These runs were for 3 cuts of its faces together."]}}